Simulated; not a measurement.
{"formula": "CaMgAg", "space_group": "C2/m", "property": "relaxed structure and formation energy", "method": {"name": "r²SCAN", "program": "dft", "known_error": "On alloys and other crystals with few anions or none in our tests, it missed measured formation enthalpies by 0.05 eV per atom and volumes by 1.5% on average. Its competing phases and elements may have used any of our builds. Put on one zero, their energies agreed within 0.13 meV per atom in nine of ten, but about one magnetic run in fifty ended in another state."}, "notes": ["A learned potential took the relaxation's first steps, and DFT finished it. No distortion of lower symmetry was looked for, except any that an order of spins or orbitals brings, so the crystal may be unstable against one.", "The hull is built from a list of measured and predicted phases of these elements, in the same method. Most of those were relaxed by a learned potential and then loosely by DFT, which in a few left the potential's cell as it was.", "In our tests the cohesive energies of 22 transition metals missed by 0.4 eV per atom on average, and a compound carries its elements' errors in proportion.", "The states at the Fermi level are averaged over about 0.1 eV.", "The formation energy is relative to fcc Ca, hcp Mg and fcc Ag."], "structure": {"cell": {"a": 11.003, "b": 4.306, "c": 7.712, "beta": 123.28}, "sites": [["Ca", "4i", 0.0719, 0, 0.3268], ["Mg", "4i", 0.3193, 0, 0.9211], ["Ag", "4i", 0.3575, 0, 0.32]], "relaxed_in": "r²SCAN", "before_relaxation": {"source": "a guess, made by putting other elements into another crystal's structure, and relaxing or resizing it with learned potentials", "space_group": "C2/m", "cell": {"a": 10.966, "b": 4.321, "c": 7.847, "beta": 124.27}, "sites": [["Ca", "4i", 0.073, 0, 0.3286], ["Mg", "4i", 0.3197, 0, 0.9251], ["Ag", "4i", 0.3572, 0, 0.3174]]}}, "values": {"formation_energy_eV_per_atom": -0.238, "energy_above_hull_meV_per_atom": 29, "cohesive_energy_eV_per_atom": 2.46, "band_gap_eV": 0.0, "states_at_fermi_level_per_eV_per_atom": 0.52, "unenhanced_sommerfeld_coefficient_mJ_per_K2_per_mol_of_atoms": 1.22, "density_g_per_cm3": 3.75, "volume_Å3_per_atom": 25.45, "magnetic_order": "none", "dimensions_of_bonding": 3, "is_polar": false, "nearest_neighbours_Å": {"Mg–Ag": 2.81, "Ca–Ag": 3.17}, "neighbours": {"Ca": "5 Ag (3 at 3.17 and 2 at 3.22 Å), 6 Mg at 3.50 to 3.84 Å and 3 Ca (1 at 3.78 and 2 at 3.95 Å)", "Mg": "3 Ag (2 at 2.81 and 1 at 2.87 Å), 3 Mg (2 at 3.24 and 1 at 3.46 Å) and 5 Ca (2 at 3.50, 2 at 3.55 and 1 at 3.63 Å)", "Ag": "3 Mg (2 at 2.81 and 1 at 2.87 Å), 1 Ag at 2.83 Å and 5 Ca (3 at 3.17 and 2 at 3.22 Å)"}, "lowest_mixture_of_other_formulas": [{"formula": "Ca2Mg3Ag2", "space_group": "C2/m", "share_of_atoms": 0.778, "formation_energy_eV_per_atom": -0.233, "structure_is_from": "Alexandria"}, {"formula": "CaAg", "space_group": "Cmcm", "share_of_atoms": 0.222, "formation_energy_eV_per_atom": -0.306, "structure_is_from": "the Materials Project"}], "energy_above_that_mixture_meV_per_atom": 12}, "notes_on_the_results": {"notes": ["The crystal lies 29 meV per atom above another structure of this formula, one from OQMD in space group Pnma. That structure has a formation energy of −0.267 eV per atom and 24.8 Å³ per atom, and is listed with 12 atoms in its primitive cell. On its own mesh of k-points, that structure's gap is zero in r²SCAN.", "The relaxed crystal is itself among the listed phases, one built by analogy with a form of CaAgZn.", "No lower state came from starting with parallel or opposed spins."]}, "run_times": {"relaxation_and_ground_state": ["The learned potential PET-MAD, first guess at the structure, which DFT may not use (6 atoms): 12 s on 4 vCPUs (AMD EPYC).", "r²SCAN single point, 8 runs (6 atoms): from 10 s (240 k-points, light settings) to 36 s (240 k-points, spin-polarised, light settings) on 4 vCPUs (Intel Xeon), summing to 3.1 min.", "r²SCAN single point, 4 runs (12 atoms, 120 k-points, spin-polarised, light settings): 11 to 24 s each on 16 vCPUs, summing to 73 s.", "r²SCAN relaxation (6 atoms, 240 k-points, 5 steps): 9 s on 16 vCPUs (Intel Xeon).", "r²SCAN single point with band energies (6 atoms, 288 k-points, bands at 377 k-points): 15 s on 16 vCPUs (Intel Xeon).", "Together these used 39 vCPU-minutes."]}}